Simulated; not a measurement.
{"formula": "PoO2", "space_group": "Fm-3m", "property": "point defect", "of": {"defect": "S on O's site"}, "method": {"name": "r²SCAN supercell at one k-point, searched from several starting structures in PBEsol, corrected for its size, and set against HSE06's band edges", "program": "VASP 6.6.1, with our DFT code for the band edges and the permittivity, and pydefect 0.10.1 for the correction", "known_error": "This sort of defect wasn't checked systematically, but donors' levels deeper than 0.1 eV were 0.4 eV from measured ones on average, and anion vacancies' 0.6 eV; formation energies were 0.5 eV off for Schottky and Frenkel pairs, nearly all in halides, and a like calculation of neutral oxygen vacancies was 0.8 eV off."}, "notes": ["Charges from +4 to −2 were calculated, in a supercell of 60 atoms whose images lie 10.2 Å apart. There, at one mean-value k-point, away from Γ, VASP relaxed 23 defect structures with PBEsol, and then, with r²SCAN, the best at each charge that the defect held. A relaxation stops, often at its first step in the second functional, once it is predicted to gain under 4 meV more in the first or 8 meV in the second, and that gain is counted. One that runs out of steps may have up to 50 meV left. The size correction (after Kumagai and Oba) uses a static permittivity of over 200.", "The band edges are HSE06's, by our DFT code, 2.6 eV apart. Aligned by the mean electrostatic potential, HSE06's valence-band top lies 0.51 eV below r²SCAN's, and its conduction-band bottom 0.13 eV above r²SCAN's, whose gap is 1.94 eV with the supercell's settings. These values leave out spin–orbit coupling, which narrows the ground state's gap by 0.62 eV. Unless it is said below, a deep level stays put while those edges move, so its depth changes by that edge's shift.", "The remaining notes are on the crystal's structure and ground state.", "A real form can lie above another if it is made at high pressure or temperature. DFT can also misrank two forms, as r²SCAN puts rutile above anatase, and hcp Co above bcc.", "Nearly all the compounds of Po from which the hull is built are copies of like elements' compounds, so a missing competing phase is likelier than usual.", "Without spin–orbit coupling, the gap in r²SCAN of a compound of Pb, Bi or Po can be far wider than the real one, as it is in PbTe and Bi₂Te₃.", "With spin–orbit coupling a gap in r²SCAN is usually too narrow, so it needn't be nearer the real one than the gap without."], "caution": "Some of these results are doubtful; see the notes after them.", "values": {"stable_charges": null, "transition_levels": null, "formation_energy_with_fermi_level_at_valence_band_top_eV": null, "formation_energy_with_fermi_level_in_mid_gap_eV": null}, "structure": {"cell": {"a": 5.453}, "sites": [["Po", "4a", 0, 0, 0], ["O", "8c", 0.25, 0.25, 0.25]], "relaxed_in": "r²SCAN", "starting_structure": "a measured one from the Crystallography Open Database"}, "ground_state": {"method": "r²SCAN", "program": "our DFT code", "energy_above_hull_meV_per_atom": 73, "magnetic_order": "none"}, "notes_on_the_results": {"notes": ["The defect's levels aren't settled, since at a charge of +1 a run didn't finish or didn't settle.", "The study goes on without counting those runs of the defect, so none of the numbers below is settled. As the Fermi level rises through the gap, the defect's charge goes from +4 to 0. (+4/0) isn't settled: at a charge of +1, a state that holds its electron may be missing. The charge of 0 may not be stable at all, since the state at a charge of +1 may lie lower.", "At a charge of 0, it has 4 Po at 2.61 Å and 6 O at 2.88 to 2.97 Å, where O had 4 Po at 2.36 Å and 6 O at 2.73 Å. At a charge of +4, it has 3 O at 1.58 to 2.56 Å and 1 Po at 2.52 Å, where O had 4 Po at 2.36 Å and 6 O at 2.73 Å (of which 3 Po are now 2.97 to 4.02 Å away and 3 O are now 3.47 to 4.21 Å away), and lies 1.7 Å off the site, and one O atom has moved 1.9 Å towards the defect's site.", "Formation energy, not settled: 2.80 eV with the Fermi level in mid-gap (−2.37 eV at the valence-band top and 3.76 eV at the conduction-band bottom), under the conditions of growth that favour the defect most, with chemical potentials, counted from the elements at 0 K, of −2.10 eV for S and −1.53 eV for O, in equilibrium with elemental Po and solid Po₂O₃(SO₄) (structure by analogy). Where the energy is below zero, the defect would form until it had moved the Fermi level.", "At a charge of +1 at least one starting structure didn't settle, or rearranged the whole cell, and is left out. Not every starting structure settled in the search for a distortion that traps a hole at a charge of 0, so a lower state at a charge of +1 may have been missed.", "These further numbers aren't settled. A state at a charge of +1 isn't counted, since a carrier might trap itself more deeply. If it is counted, then by r²SCAN's own states, at +4, +3, +2, +1 and 0, (+4/0) lies 1.05 eV below the conduction-band bottom, and the metastable (+2/+1) lies 0.95 eV below the conduction-band bottom. At a charge of +1 the search for a trapped hole found one that is bound by 0.50 eV, but only 23% of it lies on its leading atom. The distortion that traps the hole costs 0.63 eV, so that its light would peak at 1.45 eV.", "No charge more positive than +4 was calculated, though it may reach one, so a level may be missing, and the formation energy too high. An electron that might trap itself beside it wasn't sought. Only the nearest neighbours are listed, so longer bonds may be left out.", "The remaining notes are on the crystal's structure and ground state.", "Its volume ends 9% smaller than in the measured structure from which it began, which is beyond the usual error.", "The crystal lies 73 meV per atom above another structure of this formula, one built by analogy with a form of TeO₂, in space group Pbca."]}, "run_times": {"this_property": ["Our DFT code, r²SCAN single point (3 atoms, 6×6×6 k-mesh): 2 s on 4 vCPUs (AMD EPYC).", "Our DFT code, HSE06 single point with band energies (3 atoms, 6×6×6 k-mesh, bands at 2 k-points): 9 s on 16 vCPUs (AMD EPYC).", "Our DFT code, r²SCAN single point with band energies (3 atoms, 432 k-points, bands at 4 k-points): 2 s on 4 vCPUs (AMD EPYC).", "Our DFT code, r²SCAN DFPT Γ-point phonons, permittivity and Born charges with their ground state (3 atoms, 6×6×6 k-mesh, 6×6×6 k-mesh for the field's response in a reduced basis, 10×10×10 k-mesh for the sum of the electric susceptibility): 22 s on 4 vCPUs (Intel Xeon 6975P-C).", "Our DFT code, r²SCAN DFPT Γ-point phonons with their ground state (3 atoms, 1,024 k-points): 1.9 min on 4 vCPUs (AMD EPYC 7R43).", "pydefect, finite-size charge corrections, 29 runs: 1 to 3 s each on 4 vCPUs (AMD EPYC), summing to 61 s.", "Its runs, timed or not, include those on the perfect crystal, and any on an element, but not those behind its hull of competing phases."]}}